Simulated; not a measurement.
{"property": "capture of carriers at a defect's level", "host": "α-quartz SiO₂", "formula": "SiO2", "space_group": "P3_221", "defect": "As on a site of Si next to a vacancy of Si", "symbol": "As_Si–v_Si", "level": "(-2/-3)", "method": "Every value is calculated by DFT, and not measured, in our plane-wave PAW DFT code. Each is under its method's name: the screened hybrid HSE06; DD-r²SCAN, which is r²SCAN with a share of 1/ε∞ = 0.417 of unscreened exact exchange; the middle-range hybrid HISS; or plain r²SCAN, whose gap is too narrow. The cell has 144 sites, on r²SCAN's lattice, with one mean-value k-point and smooth cutoffs centred on 510 eV (HSE06 and HISS) and 540 eV (DD-r²SCAN and r²SCAN). Each charge's start came from a search of many sites, shapes and spins in r²SCAN and HSE06, on an earlier build. HSE06 relaxed those starts. To find two states that a downhill path joins, one charge's structure is then given the other charge and relaxed. Each method relaxed both states at those spins, and followed each along the line through the minima, with closed shells kept unpolarised. Lower electronic states were searched for at both minima's structures, and not at the other points. The points take a looser SCF tolerance than the default, which moved a test's energy by under 0.2 meV. Where the carrier leaves its orbital on the defect, the difference of the two curves is extended as a straight line. Levels have Kumagai and Oba's correction (Phys. Rev. B 89, 195205), and count from that method's own band edges. The ions beyond the cell are added, as a second vibration that a point charge displaces, to the relaxation energies, Huang–Rhys factors, light, barriers and cross-sections. Cross-sections follow Alkauskas, Yan and Van de Walle (Phys. Rev. B 90, 075202), on each method's anharmonic curves. All take HSE06's electron–phonon coupling with the bands within 26 meV of the edge, uncorrected for the cell's charge, and a point charge's Sommerfeld factor at HSE06's harmonic mean mass. That analysis is by our own code. There is no spin–orbit coupling, dispersion term, vibrational entropy or narrowing of the gap by vibrations.", "lab_check": {"result": "This kind missed most of the marks that were set before it was compared with measurements. Only its levels passed. The figures are HSE06's, mostly for Si, Ge and GaN, and no gate oxide or silicon nitride was checked.", "levels": "Passed in HSE06 and DD-r²SCAN, and missed in the other two. 55 of 57 were found, and missed by 0.13 eV on average (10% of the gap), and by up to 0.67. DD-r²SCAN's missed by 0.13, HISS's by 0.18 and r²SCAN's by 0.28. Differences within a host missed by 0.14 eV, which is 90% of their mean size, though those over 0.2 eV had the right sign in 93% of pairs. The only three in oxides (Ga₂O₃ and ZnO) were all about 0.4 eV too shallow (34 to 71% of their depth). HSE06's gaps of GaN and AlN are 8% too narrow, and the other hybrids' 5 to 16% too wide. Oxides' gaps may be further off.", "relaxation_energies": "Missed. 20 were too large by 0.17 eV on average (53% of the measured mean), as an offset and not a factor, and the other hybrids' were larger still. In GaN about 0.07 eV of that comes from how the measured ones are defined. Changes within a host were good to 28%, and those over 0.1 eV had the right sign in 96% of pairs. Ten phonon energies were 37% too low, largely as they leave out the ions beyond the cell.", "light": "Missed. All 16 energies were too low, by 0.45 eV on average (17%; DD-r²SCAN's missed by 12% and HISS's by 11%) and by up to 1.3 in ZnO, though changes over 0.2 eV within a host all had the right sign. Ten widths in GaN were within 11% on average, but their order was unreliable.", "cross_sections": "Missed badly. 30 of 44 got a value. The 16 that release under three times their relaxation energy were off by a median factor of 10, and by up to 10⁵. The other 14 were off by a median factor of about 6,000, and by up to 10¹⁰ or more, nearly all too low, as were all 7 at attractive centres.", "barriers": "Missed. The cross-sections' own had a value for only 11, which missed by 0.02 eV on average, or as much as their size. Of the 16 classical barriers on the curves, 8 were under 0.1 eV, and the rest were 0.12 to 2.3 eV. So a high barrier or a small cross-section here doesn't show that the real capture is slow."}, "known_error": "A random sample, of 69 levels of 25 defects, was repeated in HSE06 in a cell about twice as large, at one k-point. In gaps over 2 eV the levels moved by 0.3% of the gap on average, the relaxation energies by 1.5% of their mean and the barriers by 5% of theirs. In narrower gaps those were 1.3%, 7% and 27%, the last mostly in a few cases. Cross-sections typically moved under twofold, but at worst by over 10⁵ (in Ge). By the later, fuller set of those repeats, about one in nine distances between the minima, and one in seven Huang–Rhys factors, moved by 10% or more. Searching 26 crossings in all coordinates changed their barriers by about 20% of their mean, and lowered 5 by over 0.1 eV. In a small cell, VASP's HSE06 repeated 172 sums of the two relaxation energies to 0.3% of their mean in the wider gaps, and to 0.5% in the narrower. In one more it ended in another electronic state, and was 55% higher. A barrier that rests on an extended curve is rough. Searching 61 defects again, with three times the random moves, found a lower state at 7 of their 183 stable charges (4%).", "definitions": "Q is the mass-weighted distance along the straight line from the higher charge's minimum (x = 0) to the lower's (x = 1). A charge's relaxation energy is its energy at the other's structure above its own minimum. Its phonon energy is from the cell's curvature along Q about that minimum, and its Huang–Rhys factor counts the phonons in its relaxation. A barrier on the curves is the least classical energy at which the two states meet, with the carrier at its band's edge. Tunnelling or a crossing off the line can make a real activation energy far lower, and a repulsive centre's field adds to it. Marcus's is (released − λ)²/4λ, for the mean relaxation energy λ, where the two are within twofold. A capture is inverted if it releases more than the final charge's relaxation energy. Light's energies are vertical ones, between the level and that band's edge. They're given where they lie in the gap and both charges keep the carrier on the defect, and don't show that it glows. A width is at half height, for a Gaussian. It takes one vibration along the line for all those in the cell, and so is narrower than they would give wherever soft and stiff ones both take part. A cross-section is for direct capture by many phonons alone, into one final structure, and is the coefficient over √(3kT/m), with the density-of-states mass. It leaves out capture through excited or hydrogen-like states, other vibrations, Auger capture and light, so a real one can be far larger. The carrier is taken to be in its band, though many oxides trap holes by themselves. A host's atom between the sites, with an empty site beside it, has sometimes just swung aside by about 1 Å, with its bonds whole. A small v is a vacancy.", "notes_with_values_in_HSE06_unless_they_name_another_method": ["Some of these results are doubtful; see the notes after them."], "band_gap_eV": {"HSE06": 7.82, "DD-r²SCAN": 10.58, "HISS": 8.97, "r²SCAN": 6.61}, "level_above_valence_band_eV": {"HSE06": 4.85, "DD-r²SCAN": 6.86, "HISS": 5.65, "r²SCAN": 3.97}, "distance_between_the_minima_u½Å": {"HSE06": 3.28, "DD-r²SCAN": 3.49, "HISS": 3.5, "r²SCAN": 2.34}, "longest_move_of_an_atom_Å": {"HSE06": 0.34, "DD-r²SCAN": 0.37, "HISS": 0.37, "r²SCAN": 0.23}, "part_of_each_relaxation_energy_from_ions_beyond_the_cell_eV": 0.33, "states": [{"charge": -2, "net_spin_μB": 1, "structure_in_HSE06": "One Si lies between the sites, with 4 O at 1.60 to 1.63 Å. One O lies between the sites, with 2 Si at 1.60 to 1.62 Å. One O lies between the sites, with 2 Si at 1.58 to 1.83 Å. One As lies on a 4-fold site of Si, with 4 O at 1.60 to 1.72 Å. A 4-fold site of Si is empty, 1.66 Å from the Si, 2.41 Å from the O and 5.07 Å from the O. A 2-fold site of O is empty, 1.71 Å from the Si, 1.08 Å from the O and 3.65 Å from the O. A 2-fold site of O is empty, 2.70 Å from the Si, 1.62 Å from the O and 1.40 Å from the O. A 4-fold site of Si is empty, 2.80 Å from the Si, 2.50 Å from the O and 2.65 Å from the O.", "relaxation_is_a_rough_one_from_an_extended_curve_in": "HISS", "relaxation_energy_eV": {"HSE06": 1.07, "DD-r²SCAN": 1.49, "HISS": 1.5, "r²SCAN": 0.77}, "phonon_energy_meV": {"HSE06": 29, "DD-r²SCAN": 28, "HISS": 28, "r²SCAN": 26}, "Huang_Rhys_factor": {"HSE06": 28.0, "DD-r²SCAN": 44.0, "HISS": 44.0, "r²SCAN": 19.0}}, {"charge": -3, "net_spin_μB": 0, "structure_in_HSE06": "One Si lies between the sites, with 4 O at 1.60 to 1.62 Å. One O lies between the sites, with 2 Si at 1.60 to 1.62 Å. One O lies between the sites, with 2 Si at 1.58 to 1.83 Å. One As lies on a 4-fold site of Si, with 4 O at 1.59 to 1.74 Å. A 4-fold site of Si is empty, 1.68 Å from the Si, 2.41 Å from the O and 5.09 Å from the O. A 2-fold site of O is empty, 1.71 Å from the Si, 1.07 Å from the O and 3.67 Å from the O. A 2-fold site of O is empty, 2.69 Å from the Si, 1.62 Å from the O and 1.44 Å from the O. A 4-fold site of Si is empty, 2.78 Å from the Si, 2.51 Å from the O and 2.70 Å from the O.", "relaxation_energy_eV": {"HSE06": 1.44, "DD-r²SCAN": 1.5, "HISS": 1.5, "r²SCAN": 0.82}, "phonon_energy_meV": {"HSE06": 30, "DD-r²SCAN": 29, "HISS": 29, "r²SCAN": 28}, "Huang_Rhys_factor": {"HSE06": 39.0, "DD-r²SCAN": 43.0, "HISS": 43.0, "r²SCAN": 20.0}}], "electron_capture": {"reaction": "As_Si–v_Si(-2) + e⁻ → As_Si–v_Si(-3)", "centre": "repulsive", "energy_released_eV": {"HSE06": 2.97, "DD-r²SCAN": 3.72, "HISS": 3.33, "r²SCAN": 2.63}, "Marcus's_barrier_eV": {"HSE06": 0.59, "DD-r²SCAN": 0.83, "HISS": 0.56, "r²SCAN": 1.07}, "emitted_light_eV": {"HSE06": 1.53, "DD-r²SCAN": 2.22, "HISS": 1.83, "r²SCAN": 1.82}, "its_width_at_0_K_eV": {"HSE06": 0.63, "DD-r²SCAN": 0.63, "HISS": 0.63, "r²SCAN": 0.55}, "absorbed_light_that_frees_the_carrier_eV": {"HSE06": 4.04, "DD-r²SCAN": 5.21, "r²SCAN": 3.41}, "doubts_on_the_cross_section": "The coupling along the line is very weak, as it is where symmetry forbids it, so other vibrations, or a band just past the edge, may carry the capture. A point charge overstates the repulsion of so heavy or weakly screened a carrier.", "direct_multiphonon_cross_section_at_300_K_cm²": {"HSE06": "under 1e-24", "DD-r²SCAN": "under 1e-24", "HISS": "under 1e-24", "r²SCAN": "under 1e-24"}, "in_HSE06": {"coupling_eV_per_u½Å": 0.0004, "coupling_taken_at": "As_Si–v_Si(-2)", "Sommerfeld_factor_at_300_K": 1.3e-08}}, "hole_capture": {"reaction": "As_Si–v_Si(-3) + h⁺ → As_Si–v_Si(-2)", "centre": "attractive", "energy_released_eV": {"HSE06": 4.85, "DD-r²SCAN": 6.86, "HISS": 5.65, "r²SCAN": 3.97}, "barrier_rests_on_an_extended_curve_in": "DD-r²SCAN, HISS and r²SCAN", "barrier_on_the_curves_eV": {"HSE06": "not found, as the level stops moving", "DD-r²SCAN": "over 2.5", "HISS": "over 2.5", "r²SCAN": "over 2.5"}, "Marcus's_barrier_eV": {"HSE06": "over 2.5", "DD-r²SCAN": "over 2.5", "HISS": "over 2.5", "r²SCAN": "over 2.5"}, "emitted_light_eV": {"HSE06": 3.78, "DD-r²SCAN": 5.37, "r²SCAN": 3.2}, "its_width_at_0_K_eV": {"HSE06": 0.52, "DD-r²SCAN": 0.63, "r²SCAN": 0.53}, "absorbed_light_that_frees_the_carrier_eV": {"HSE06": 6.29, "DD-r²SCAN": 8.36, "HISS": 7.15, "r²SCAN": 4.79}, "no_cross_section": "No usable electron–phonon coupling was obtained."}, "agreement_between_methods": {"the_level_lies": {"in the gap's upper half": "HSE06, DD-r²SCAN, HISS and r²SCAN"}, "the_lower_barrier_on_the_curves_is": {"the electron's": "DD-r²SCAN, HISS and r²SCAN"}, "the_electron's_capture_is": {"inverted": "HSE06, DD-r²SCAN, HISS and r²SCAN"}, "the_hole's_capture_is": {"inverted": "HSE06, DD-r²SCAN, HISS and r²SCAN"}, "range_of_λ_among_the_hybrids_as_percent_of_its_mean": 17}, "atoms_in_HSE06": {"orbital_that_takes_the_carrier": "By Löwdin's projections at x = 0.5 and one k-point, which can make like atoms differ, it has 79% on O11 (mostly p) and 7% on O10 (mostly p), and 5% on the half of the atoms that is furthest from the defect.", "bonds_and_near_distances_that_change_most_Å_from_-2_to_-3": ["O11–O6 2.990 → 3.165", "Si4–O11 1.651 → 1.533", "O11–O3 2.949 → 3.038", "O3–O2 2.998 → 3.082", "O12–Si4 1.608 → 1.672", "Si4–O13 1.601 → 1.664", "O14–Si4 1.604 → 1.654", "Si6–O14 1.610 → 1.575", "Si5–O12 1.608 → 1.585"], "columns": "atom | place at x = 0, in Å from the defect's middle | move to x = 1, in Å | moments at x = 0 and 1, in μB | Bader charges likewise", "nearest_atoms": ["Si1 | -0.54 -1.09 -1.27 | 0.00 0.00 0.02 | 0.00 0.00 | 3.35 3.35", "O1 | -0.90 0.27 -0.49 | 0.00 0.02 -0.02 | 0.00 0.00 | -1.67 -1.67", "O2 | 0.51 2.04 1.08 | 0.03 0.04 -0.03 | 0.00 0.00 | -1.65 -1.65", "As1 | 3.15 -0.80 2.82 | -0.05 0.01 -0.09 | 0.00 0.00 | 2.93 2.92", "Si2 | -0.37 1.77 -0.21 | 0.00 0.01 0.00 | 0.00 0.00 | 3.33 3.33", "O3 | 2.30 -0.31 1.56 | 0.17 0.02 -0.21 | 0.01 0.00 | -1.10 -1.10", "O4 | 0.04 -0.93 -2.76 | -0.02 -0.01 0.01 | 0.00 0.00 | -1.68 -1.68", "O5 | -1.82 -2.06 -1.36 | 0.00 0.00 0.02 | 0.00 0.00 | -1.67 -1.68", "O6 | 0.62 -1.80 -0.38 | 0.00 0.01 0.01 | 0.00 0.00 | -1.67 -1.67", "O7 | 3.23 0.22 4.18 | -0.08 0.04 -0.10 | 0.00 0.00 | -1.45 -1.45", "O8 | 2.74 -2.30 3.55 | -0.06 0.03 -0.06 | 0.00 0.00 | -1.46 -1.45", "O9 | 4.79 -1.10 2.44 | -0.01 0.00 0.03 | 0.00 0.00 | -1.46 -1.47", "O10 | -2.55 -0.20 -3.81 | -0.02 -0.04 -0.02 | 0.00 0.00 | -1.62 -1.62", "Si3 | 0.69 3.17 2.51 | -0.02 0.00 0.00 | 0.00 0.00 | 3.35 3.35", "O11 | -0.31 -1.37 2.43 | 0.21 0.12 0.23 | 0.88 0.00 | -0.85 -1.61", "O12 | -2.77 -0.33 1.90 | 0.13 -0.09 -0.02 | 0.00 0.00 | -1.67 -1.68", "Si4 | -1.76 -0.88 3.03 | 0.21 -0.06 0.01 | 0.05 0.00 | 3.32 3.30", "Si5 | -4.19 -0.55 1.18 | 0.11 -0.01 0.04 | 0.00 0.00 | 3.35 3.34", "O13 | -1.62 0.24 4.17 | -0.11 -0.01 0.04 | 0.01 0.00 | -1.68 -1.69", "O14 | -2.31 -2.25 3.65 | -0.06 0.01 0.00 | 0.04 0.00 | -1.66 -1.69", "Si6 | -3.20 -2.96 4.79 | -0.01 0.02 0.00 | 0.00 0.00 | 3.35 3.35"]}, "curves_in_HSE06": {"columns": "x | Q in u½Å | the cell's energy in eV above its own minimum, of As_Si–v_Si(-2) | of As_Si–v_Si(-3). Brackets mark a point that the curve leaves out, as one charge's electrons are changing their state there or before it, and a dash one that wasn't obtained.", "points": ["-1.59 | -5.21 | 2.603 | 6.490", "-1.16 | -3.82 | 1.400 | 4.692", "-0.76 | -2.49 | 0.597 | 3.207", "-0.36 | -1.19 | 0.138 | 1.993", "0.00 | 0.00 | 0.000 | 1.106", "0.25 | 0.82 | 0.066 | 0.633", "0.50 | 1.64 | 0.256 | 0.286", "0.75 | 2.46 | 0.483 | 0.072", "1.00 | 3.28 | 0.737 | 0.000", "1.35 | 4.42 | 1.151 | 0.143", "1.71 | 5.62 | (1.679) | 0.600", "2.09 | 6.85 | – | 1.395", "2.49 | 8.17 | – | 2.591"]}, "host_crystal": {"primitive_cell_Å": ["4.9192 0.0000 0.0000", "-2.4596 4.2602 0.0000", "0.0000 0.0000 5.4160"], "supercell_matrix": [[-2, 1, 0], [-2, -3, 0], [2, 1, 2]], "nearest_image_Å": 13, "means_over_directions_in_r²SCAN": {"optical_permittivity": 2.4, "static_permittivity": 4.5, "mean_longitudinal_optical_phonon_meV": 124}, "masses_of_one_band_and_valley_in_HSE06": {"electron": {"density_of_states": 0.49, "harmonic_mean": 0.49}, "hole": {"density_of_states": 4.2, "harmonic_mean": 3.0}}}, "notes_on_the_results": {"notes_with_values_in_HSE06_unless_they_name_another_method": ["This As_Si–v_Si(-2) lies 0.23 eV above the lowest that was found at that charge, and so is metastable. The level between the two charges' lowest states is at 5.08 eV from the valence band's edge.", "As_Si–v_Si(-2) is never the lowest charge (a negative U), by at least 0.09 eV: -1 and -3 are equal at 5.17 eV from the valence band's edge.", "In HSE06, DD-r²SCAN, HISS and r²SCAN the charge correction of As_Si–v_Si(-3) is large or fits poorly, so the level is less sure.", "In HSE06 the level stops moving along the line before it reaches the valence band. An excited state, which an extended curve may follow, or other motions could still take it there, so this doesn't show that holes are captured slowly.", "In HSE06 the carrier moves to other atoms on the way to the valence band, and the curves follow it. Its first orbital might still reach the band.", "In r²SCAN As_Si–v_Si(-2) has a partly filled level, so its values are less sure.", "A level that involves a strongly relaxed state can depend on the cell. "]}, "run_times": ["HSE06 relaxation and search for lower electronic states in our DFT code, 4 runs (143 atoms): 17 to 39 s each on one H100.", "HSE06 in our DFT code: both charges' relaxations, the points of both curves, and the searches for lower electronic states (143 atoms): 236 s on one H100.", "HSE06 relaxation of the perfect supercell, and band edges in the primitive cell, in our DFT code (144 atoms): 15 s on one H200.", "HSE06 electron–phonon couplings with the band edges in our DFT code (143 atoms): 86 s on one H100.", "DD-r²SCAN in our DFT code: both charges' relaxations, the points of both curves, and the searches for lower electronic states (143 atoms): 268 s on one H100.", "DD-r²SCAN relaxation of the perfect supercell, and band edges in the primitive cell, in our DFT code (144 atoms): 14 s on one H200.", "HISS in our DFT code: both charges' relaxations, the points of both curves, and the searches for lower electronic states (143 atoms): 176 s on one H100.", "HISS relaxation of the perfect supercell, and band edges in the primitive cell, in our DFT code (144 atoms): 24 s on one H200.", "r²SCAN in our DFT code: both charges' relaxations, the points of both curves, and the searches for lower electronic states (143 atoms): 981 s on 32 vCPUs (Intel Xeon Platinum 8488C).", "r²SCAN relaxation of the perfect supercell, and band edges in the primitive cell, in our DFT code (144 atoms): 10 s on 32 vCPUs (AMD EPYC)."]}